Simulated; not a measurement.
{"formula": "PrAlGe", "space_group": "I4_1md", "property": "Bader charges", "method": {"name": "r²SCAN, with Bader's analysis of the density", "program": "our DFT code", "known_error": "In our tests on ten compounds of lanthanides with 4f in the core, our DFT code's charge on the lanthanide was 0.03 to 0.08 e higher than VASP's, and no other element's differed by more."}, "notes": ["A Bader charge is not an oxidation state: in a salt it's usually smaller, and in an alloy it also counts how the atoms share the space.", "Our own script averages the atoms' charges, and gives any maximum of the density on a bond between two like atoms of a non-metal or metalloid to those atoms.", "Electrons between the atoms, as in an electride, count as an atom's unless the density has a maximum there.", "The remaining notes are on the crystal's structure and ground state.", "Pr is calculated as trivalent, with its 4f electrons held in the core, so their moment and levels are left out. Its PAW file is pslibrary's, regenerated with an added f projector that was set by agreement with VASP."], "values": {"mean_charges_e": {"Pr": 1.35, "Al": 0.98, "Ge": -2.32}, "mean_basin_volumes_Å3": {"Pr": 22.4, "Al": 13.9, "Ge": 31.7}}, "structure": {"cell": {"a": 4.301, "c": 14.702}, "sites": [["Pr", "4a", 0, 0, 0], ["Al", "4a", 0, 0, 0.416], ["Ge", "4a", 0, 0, 0.5825]], "relaxed_in": "r²SCAN", "starting_structure": "a measured one from the Crystallography Open Database"}, "ground_state": {"method": "r²SCAN", "program": "our DFT code", "energy_above_hull_meV_per_atom": 0, "magnetic_order_without_4f_moments": "none"}, "run_times": {"this_property": ["Our DFT code, r²SCAN single point with Bader charges (6 atoms, 800 k-points): 16 s on 4 vCPUs (AMD EPYC)."]}}